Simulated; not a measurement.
{"formula": "Sr2FeRhO6", "space_group": "Fm-3m", "property": "orbital make-up of the electronic states", "method": {"name": "r²SCAN+U (U = 2.5 eV on Fe), with Löwdin's projections of the states", "program": "our DFT code", "known_error": "In our tests on eleven compounds of Cr to Ni, VASP's U, which acts on other orbitals than our DFT code's, gave the d states 1 to 9 points more of the valence edge, in one made the lowest empty state another band's, and moved the d states' centre up by up to 0.4 eV and the anion's p down by up to 0.6 in the five where those were compared, while another choice of orbitals often changes a share by 10 to 60% of itself."}, "notes": ["Our DFT code projects the states on free atoms' orbitals, made orthogonal by Löwdin's method, and our own script averages over energy, so counts and shares are approximate.", "A shell's centre is the mean energy of the middle 80% of its filled states, over all its element's atoms, and its marks are the means around their 10% and 90% points. Its count includes its share of the bonds, so a formally empty shell has one too.", "What a shell has below the lowest energy that is counted, as in the 2s bands of N, O and F, is left out, so its count can be short.", "Energies are from the Fermi level, and states are counted down to −12 eV. A shell may have gaps between its marks, so its centre is a mean and needn't be a level. Weight in a distant band can pull a mark far out, and the centre too.", "The U lowers the filled states of the shell that it acts on and raises the empty ones, so these figures depend on its size.", "Densities of states are of both spins, and are converged to about 5%, except beside narrow peaks and in dips. Those at the Fermi level are averaged over about 0.1 eV, so beside a steep edge they take in its tail.", "The rest of the states lies in shells that aren't named, such as most elements' outer s, or in no orbital, as between the atoms. Most metals' empty p shells aren't projected on, so their neighbours' counts and shares take in part of that weight.", "The empty d shell of Sr is projected on for the shares, and not for the counts.", "The d shell of Sr is wide enough to take in part of the neighbours' states, so its weight at the Fermi level can be too high.", "The remaining notes are on the crystal's structure and ground state.", "r²SCAN+U can choose the wrong magnetic order, or give one to a crystal that really has none."], "caution": "The crystal's structure or ground state is in some doubt; see the notes after the results.", "values": {"filled_shells": {"Fe 3d": {"electrons_per_atom": 5.7, "centre_eV": -5.96, "lower_mark_eV": -7.6, "upper_mark_eV": -2.1}, "Rh 4d": {"electrons_per_atom": 6.7, "centre_eV": -4.45, "lower_mark_eV": -6.7, "upper_mark_eV": -0.7}, "O 2p": {"electrons_per_atom": 5.1, "centre_eV": -3.03, "lower_mark_eV": -6.2, "upper_mark_eV": -1.0}}, "states_at_the_fermi_level_per_eV_per_atom": 0.26, "mean_states_per_eV_per_atom_in_ranges_from_the_fermi_level": {"−1.5 to 0 eV": 0.54, "−0.3 to 0 eV": 0.19, "0 to 0.3 eV": 0.31, "0 to 1.5 eV": 0.13}, "shares_at_the_fermi_level_percent": {"Rh 4d": 47, "O 2p": 43, "Fe 3d": 3, "Sr 4d": 3, "the rest": 3}, "states_at_the_fermi_level_per_eV_per_atom_of_its_element": {"Sr 4d": 0.041, "Fe 3d": 0.092, "Rh 4d": 1.24, "O 2p": 0.19}}, "structure": {"cell": {"a": 7.844}, "sites": [["Sr", "8c", 0.25, 0.25, 0.25], ["Fe", "4a", 0, 0, 0], ["Rh", "4b", 0.5, 0.5, 0.5], ["O", "24e", 0.2521, 0, 0]], "relaxed_in": "r²SCAN+U (U = 2.5 eV on Fe)", "starting_structure": "a calculated one from the Alexandria database"}, "ground_state": {"method": "r²SCAN+U", "program": "our DFT code", "energy_above_hull_meV_per_atom": 0, "magnetic_order": "ferromagnetic"}, "notes_on_the_results": {"notes": ["Within 1.5 eV of the Fermi level the density of states, per eV and atom and averaged over about 0.1 eV, is highest (0.84) at the lower end of that range. Unaveraged, it is under 0.002, as in a gap or a very light band, from about +0.73 to +1.43 eV.", "The remaining notes are on the crystal's structure and ground state.", "The Rh ions lie on a symmetry axis and, by a rough count from the net moment, may have their d level partly filled. Uniform strains that split it led to no clearly lower state, but no run started from a Jahn–Teller distortion that alternates from ion to ion. So r²SCAN+U could have missed a gap that needs such a distortion, or an order of the orbitals or charges.", "The electrons with a U may settle in several states, and this is the lowest that a search found in this cell.", "The crystal comes out as a metal with its U, which suits insulators: a U favours moments, and an order of charges or orbitals that would open a gap can be missed.", "The ground state leaves out spin–orbit coupling, which is strong on Rh, and can change or remove the moments, and with them the order and any gap."]}, "run_times": {"this_property": ["Our DFT code, r²SCAN+U single point with density of states, 2 runs (10 atoms, 8×8×8 k-mesh, 15×15×15 k-mesh for the density of states, spin-polarised): 17 to 19 s each on 16 vCPUs (AMD EPYC).", "Of these, the runs added for the analysis of the shells (methods run: r²SCAN+U) used 5.1 vCPU-minutes.", "Of these, the runs added for the analysis of the Fermi level (methods run: r²SCAN+U) used 4.5 vCPU-minutes.", "A calculation may also rest on runs that weren't added for it."]}}